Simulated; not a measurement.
{"title": "Selective deposition: the packing of a layer of hexyne [3-hexyne] on amorphous HfO₂ with 6.7 OH per nm²", "series": [{"series": "Selective deposition: a layer of hexyne [3-hexyne] on each surface", "what_changes": "the surface"}, {"series": "Selective deposition: a layer of each inhibitor on amorphous HfO₂ with 6.7 OH per nm²", "what_changes": "the inhibitor"}], "layer": "a layer of C₆H₁₁ from hexyne, held by C–O bonds, in place of some of the face's H", "equation": "hexyne + H* → C₆H₁₁*", "notation": "A star marks what is bound to the surface.", "method": {"slab": "The slab was cut from a glass that the learned potential PET-MAD-S 1.6 quenched from the melt, and that r²SCAN+rVV10 relaxed to zero stress. Its lower part is held, and carries three split water molecules. That potential placed the water, and annealed the slab, and r²SCAN+rVV10 then chose among several forms. For this record DFT relaxed all but the 49 held atoms of the slab's 105 (Hf₂₈H₁₄O₆₃), in a periodic cell of 11.05 by 10.82 Å at 92° (1.19 nm²) that is 32.5 Å high.", "dft": "Plane-wave PAW DFT, with a cutoff of 540 eV (around which the plane waves fade out), the Γ point alone, Gaussian smearing of 0.01 eV and a dipole correction. Each gas is one molecule in a box, at the same cutoff. Structures were converged on r²SCAN+rVV10's own forces, nearly always to 0.04 eV/Å, and to 0.1 unless a doubt says otherwise, by our optimiser, in which a learned potential only chooses the next point. Each energy is then a single point with a search for lower electronic states, magnetic ones included. The values in HSE06-D3(BJ), optB88-vdW, rev-vdW-DF2 and ωB97M-V are such single points on r²SCAN+rVV10's structures, and not those methods' own minima or saddles.", "form": "Its form is the product of a first reaction on the clean face: addition of the face's O–H across its C≡C bond.", "search": "Molecules were added one at a time, from 333 starts in all, which the potential PET-MAD (PET-MAD-S 1.6, learned from r²SCAN without spin), with D3(BJ) added, relaxed and ranked. In that search each took the lowest site that was left, and the earlier ones kept theirs, though DFT may have preferred other sites at each coverage. The best were also annealed from 450 K with a second learned potential. At each listed coverage DFT took a few steps from the best few of each search, and relaxed the lowest. A lower packing may exist."}, "known_errors": ["This method's transition states missed our check against measurements: r²SCAN+rVV10 put 18 of 19, mostly of small molecules on silicon and metals, lower against the gas than experiments do, and was off by 0.38 eV on average (76% of their mean size, or 3.7 decades in a rate at 250 °C), and rev-vdW-DF2 by 0.30 eV (59%). A second check judged r²SCAN+rVV10's mean errors by pass marks that we fixed beforehand. Its measurements are mostly of small molecules, and its desorptions mostly of weakly bound ones, near 200 K. The 55 free-energy barriers to desorption from metals were 22% off, mostly too high, which passes, but is no better than guessing one value for all (rev-vdW-DF2 was 30% off, mostly too low, and misses). Without Au and Ag r²SCAN+rVV10's error is 32%, which would miss. The 31 on bare oxides and graphite were 18% off, which passes (rev-vdW-DF2 was 29% off, and misses). The 20 prefactors of desorption were 1.5 decades off, mostly too high, which only just passes, but is no better than guessing one value for all. The 16 free-energy barriers to a first reaction on metals were 26% off, mostly too low, which misses (rev-vdW-DF2 was 26% off, mostly too low, and misses). The 14 free-energy barriers to a layer's decomposition on metals were 51% off, mostly too high, which misses, and is no better than guessing one value for all (rev-vdW-DF2 was 50% off, and misses). The worst was four times too high, in a perfect layer that left its fragments no free site, and 3 more layers gave no value. The 10 chances that a precursor reacts at a collision were 4.2 decades off, too high in 8, which misses, and is no better than guessing one value for all (rev-vdW-DF2 was 4.0 decades off, too high in 8, and misses). About half of those references are our estimates from the dose that saturates a face, whereas the calculation is for its best site. The 12 chances that H₂ or CH₄ reacts at a collision with a metal were 1.6 decades off, too high in 12, which passes (rev-vdW-DF2 was 1.0 decades off, too high in 10, and passes). The 43 full layers' densities were 27% off, which misses. On metals the outcome was right for 42 of 43 molecules that react on heating, and 18 of 27 that leave whole, which misses. Another 5 of its slowest cases hadn't ended. No rate was checked for a precursor of Mo, Ru or Hf, on a native oxide, or for any precursor on a layer.", "Of 30 random early layers that were searched again, twice as hard and from another seed, 28 (nine on conductors) were compared in r²SCAN+rVV10, as the other two had since been given another form. The full layer's count changed in 10 (36%), by one molecule in seven and by two in three, so its density is rough. At the same coverage the mean energy of adding moved by 0.05 eV on average (4% of its mean size), either way. The first molecule's moved by over 0.1 eV in five, and by 0.69 eV (32%) at most.", "This is one patch of 1.2 nm² of one glass, whose sites differ from each other and from other patches'.", "Every molecule takes one form, that of the first on the clean face, and counts only if it lies about as close to the face as that. Later reactions, such as further bonds to the face or cross-links, are left out, as are the barriers to adding each molecule. The cell holds a whole number of molecules, so the density comes in steps of 0.84 per nm². A real layer has disorder and gaps that so small a cell can't show.", "Energies are electronic ones, extrapolated to no smearing, with no zero-point, thermal or entropy terms and no spin–orbit coupling. They hold for this slab and coverage, and the slab's size wasn't varied for this case.", "These are calculated steps on ideal slabs, and no forecast of whether or where a film grows, even where the methods agree. A rule that we built on such steps called 22 of 50 published cases of selective deposition rightly (44%), where always saying “no selectivity” gets 25."], "coverages": {"about": "An energy of adding is the equation's, for each molecule that was added since the row before, and is negative where that is favourable. Heights are those of each molecule's top atom above the clean face's four highest heavy atoms. The hidden share and the widest opening (a circle's diameter) are of the molecules' van der Waals spheres, seen from straight above. The spacing is the mean distance to the nearest molecule's foot. Charges are Bader's, for each molecule's largest fragment. All but the energies are r²SCAN+rVV10's.", "in_order": [{"molecules": 0, "per_nm2": 0.0, "protons_on_the_face": {"O–H": 8}, "dipole_e_Å": 0.45, "levels_from_the_vacuum_eV": {"highest_filled": -5.68, "lowest_empty": -1.4}}, {"molecules": 1, "per_nm2": 0.8, "energy_of_adding_eV": {"r²SCAN+rVV10": -1.91, "rev-vdW-DF2": -1.77, "optB88-vdW": -1.89, "HSE06-D3(BJ)": -2.01, "ωB97M-V": -1.8}, "bonds_to_the_face": {"C–O": {"for_each_molecule": 1.0, "mean_Å": 1.35}}, "heights_Å": [4.7], "spacing_Å": 10.8, "hidden_share": 0.28, "widest_opening_Å": 8.2, "charge_e": 0.58, "protons_on_the_face": {"O–H": 7}, "dipole_e_Å": 0.43, "levels_from_the_vacuum_eV": {"highest_filled": -5.12, "lowest_empty": -1.42}}, {"molecules": 2, "per_nm2": 1.7, "bonds_to_the_face": {"C–O": {"for_each_molecule": 1.0, "mean_Å": 1.33}}, "heights_Å": [2.8, 4.9], "spacing_Å": 3.3, "hidden_share": 0.55, "widest_opening_Å": 4.3, "charge_e": 0.62, "protons_on_the_face": {"O–H": 6}, "dipole_e_Å": 0.53, "levels_from_the_vacuum_eV": {"highest_filled": -4.84, "lowest_empty": -1.27}}, {"molecules": 3, "per_nm2": 2.5, "is": "the full layer", "bonds_to_the_face": {"C–O": {"for_each_molecule": 1.0, "mean_Å": 1.35}}, "heights_Å": [3.0, 3.2, 4.8], "spacing_Å": 3.7, "hidden_share": 0.83, "widest_opening_Å": 2.2, "charge_e": 0.6, "protons_on_the_face": {"O–H": 5}, "dipole_e_Å": 0.58, "levels_from_the_vacuum_eV": {"highest_filled": -4.74, "lowest_empty": -1.2}}, {"molecules": 4, "per_nm2": 3.3, "is": "one more than the full layer", "bonds_to_the_face": {"C–O": {"for_each_molecule": 1.0, "mean_Å": 1.36}}, "heights_Å": [3.1, 4.1, 4.9, 6.4], "spacing_Å": 4.2, "hidden_share": 0.94, "widest_opening_Å": 1.9, "charge_e": 0.59, "protons_on_the_face": {"O–H": 4}, "dipole_e_Å": 0.39, "levels_from_the_vacuum_eV": {"highest_filled": -5.01, "lowest_empty": -1.48}}]}, "full_layer": {"criterion": "By our own criterion the layer is full once further molecules would each gain over 0.5 eV less than the first, on average. That is the least limit that we use.", "molecules": 3, "per_nm2": 2.5, "count_by_each_method_among_the_listed_coverages": {"r²SCAN+rVV10": 3, "rev-vdW-DF2": 3, "optB88-vdW": 3, "HSE06-D3(BJ)": 3, "ωB97M-V": 3}}, "values": [{"quantity": "the energy of adding the first molecule", "eV": {"r²SCAN+rVV10": -1.91, "rev-vdW-DF2": -1.77, "optB88-vdW": -1.89, "HSE06-D3(BJ)": -2.01, "ωB97M-V": -1.8}, "agreement": "The slab's 5 methods with dispersion agree on the sign, and span 0.24 eV, or 13% of r²SCAN+rVV10's value."}, {"quantity": "the mean energy of adding a molecule, up to the full layer", "eV": {"r²SCAN+rVV10": -1.81, "rev-vdW-DF2": -1.67, "optB88-vdW": -1.85, "HSE06-D3(BJ)": -1.93, "ωB97M-V": -1.74}, "agreement": "The slab's 5 methods with dispersion agree on the sign, and span 0.26 eV, or 14% of r²SCAN+rVV10's value."}], "structure": {"about": "The full layer as r²SCAN+rVV10 relaxed it, in Å, without the hydrogens on carbon. The vacuum lies along +z.", "cell_in_the_plane": [[11.05, 0.0], [-0.3, 10.82]], "molecules": ["C 5.79 4.15 21.36; C 6.39 5.30 20.55; C 6.30 5.06 19.06; C 7.31 4.54 18.33; C 8.68 4.11 18.77; C 9.10 2.85 18.01", "C 8.99 9.01 18.56; C 7.88 8.12 19.12; C 6.66 8.15 18.25; C 5.48 8.74 18.57; C 5.13 9.37 19.89; C 5.15 10.91 19.87", "C 1.32 4.75 19.77; C 2.35 3.64 19.57; C 2.04 2.84 18.34; C 1.37 1.68 18.31; C 0.86 0.91 19.49; C 1.55 -0.44 19.64"], "atoms_of_the_face_that_they_are_bonded_to": "O 2.46 3.45 17.19; O 6.84 7.59 17.06; O 5.12 5.39 18.53"}, "notes_on_the_results": {"doubts": ["By r²SCAN+rVV10 this form wouldn't be taken up in 100 s at 100 Pa and then stay for a second, between 100 and 300 °C, so the layer may not form."]}, "run_times": ["search for a layer's packing with the learned potential PET-MAD and D3(BJ), 6 runs (122 to 207 atoms): 417 to 1,059 s each on 32 vCPUs (AMD EPYC).", "r²SCAN+rVV10 relaxation, with the learned potential PET-MAD choosing the steps, 3 runs (105 to 137 atoms): 23 to 144 s each on 16 vCPUs (AMD EPYC, Intel Xeon).", "r²SCAN+rVV10 single point, with a search for lower electronic states, 8 runs (105 to 185 atoms): 104 to 463 s each on 16 vCPUs (AMD EPYC, Intel Xeon).", "anneals by molecular dynamics, and relaxations with a learned potential, and not DFT, 5 runs (121 to 185 atoms): 58 to 136 s each on one shared H100.", "r²SCAN+rVV10 start of a relaxation, with the learned potential PET-MAD choosing the steps, 25 runs (121 to 185 atoms): 55 to 233 s each on 16 vCPUs (AMD EPYC).", "r²SCAN+rVV10 relaxation of a molecule in the DFT code, with the learned potential PET-MAD choosing the steps (16 atoms): 64 s on 8 vCPUs (AMD EPYC).", "r²SCAN+rVV10 single point of a molecule in the DFT code, with a search for lower electronic states (16 atoms): 82 s on 8 vCPUs (AMD EPYC).", "search for a layer's weakest molecule with the learned potential PET-MAD and D3(BJ) (156 atoms): 61 s on 16 vCPUs (Intel Xeon).", "rev-vdW-DF2 single point, with a search for lower electronic states, 6 runs (105 to 169 atoms): 49 to 96 s each on 16 vCPUs (AMD EPYC, Intel Xeon).", "optB88-vdW single point, with a search for lower electronic states, 6 runs (105 to 169 atoms): 69 to 127 s each on 16 vCPUs (AMD EPYC).", "HSE06-D3(BJ) single point, with a search for lower electronic states, 5 runs (105 to 169 atoms): 19 to 23 s each on one H200.", "ωB97M-V single point, with a search for lower electronic states, 5 runs (105 to 169 atoms): 40 to 59 s each on one H200.", "HSE06-D3(BJ) single point, with a search for lower electronic states (137 atoms): 23 s on one H100.", "ωB97M-V single point, with a search for lower electronic states (137 atoms): 46 s on one H100.", "rev-vdW-DF2 single point of a molecule in the DFT code, with a search for lower electronic states (16 atoms): 60 s on 8 vCPUs (AMD EPYC).", "optB88-vdW single point of a molecule in the DFT code, with a search for lower electronic states (16 atoms): 50 s on 8 vCPUs (AMD EPYC).", "HSE06-D3(BJ) single point of a molecule in the DFT code, with a search for lower electronic states (16 atoms): 47 s on 8 vCPUs (AMD EPYC).", "ωB97M-V single point of a molecule in the DFT code, with a search for lower electronic states (16 atoms): 217 s on 8 vCPUs (AMD EPYC)."]}